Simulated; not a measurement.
{"material": "amorphous Ti₈₈Pb₁₂ oxide", "nominal_atomic_percent": {"O": 65.28, "Pb": 4.17, "Ti": 30.56}, "how_its_cells_were_made": "The learned potential PET-MAD-S 1.6 cooled 6 melts of about 99 atoms (starting temperature 2900 to 3300 K) at 64 to 73 K/ps, with its pressure corrected to DFT's, to 45% of their starting temperature, and then to 300 K in a few ps. VASP, in r²SCAN+rVV10 without spin, then relaxed each glass's atoms and volume at 0 K. Springs kept the hot anions from pairing. So fast a quench leaves more disorder than a real glass has, and the composition may really crystallise or unmix.", "cell": "Number 2 of 5. One cell's values scatter about the glass's.", "atoms_in_the_cell": {"O": 64, "Pb": 4, "Ti": 30}, "structure": {"method": "A learned potential's quench, last relaxed in r²SCAN+rVV10 by our DFT code.", "cubic_cell_side_angstrom": 10.552, "positions_angstrom": {"O": [[6.23, 8.54, 8.97], [3.0, 10.23, 9.11], [3.65, 5.46, 6.82], [7.83, 7.39, 4.34], [8.45, 8.72, 8.03], [3.09, 2.0, 3.32], [7.55, 10.37, 9.92], [8.64, 1.73, 5.29], [3.21, 1.44, 0.59], [9.55, 8.13, 10.52], [0.26, 5.84, 0.92], [1.58, 8.22, 0.13], [7.59, 1.61, 1.92], [1.71, 3.09, 5.61], [6.04, 6.74, 6.58], [1.33, 9.72, 6.78], [10.02, 4.04, 5.43], [8.2, 0.91, 7.77], [10.28, 2.18, 3.25], [0.49, 7.53, 8.09], [5.54, 9.35, 3.78], [6.03, 1.17, 4.19], [2.19, 6.15, 9.43], [4.67, 6.5, 9.18], [10.29, 8.34, 2.64], [8.97, 3.89, 1.53], [8.16, 9.92, 3.36], [2.52, 4.18, 1.11], [4.77, 5.69, 0.88], [10.4, 10.46, 8.99], [6.02, 3.27, 0.2], [2.9, 1.45, 7.19], [5.99, 1.31, 6.85], [0.67, 2.74, 9.25], [2.76, 6.83, 1.97], [7.06, 9.52, 6.13], [5.61, 0.44, 1.18], [1.0, 4.73, 7.37], [9.75, 8.72, 5.84], [9.71, 5.53, 9.29], [8.76, 6.2, 6.66], [3.12, 3.17, 8.89], [4.2, 8.7, 0.41], [8.32, 6.4, 1.99], [7.29, 5.81, 10.13], [2.5, 4.72, 3.72], [4.97, 9.6, 7.22], [1.24, 0.86, 4.6], [5.38, 1.03, 9.25], [5.23, 5.31, 4.25], [3.63, 0.0, 5.37], [0.22, 5.59, 3.55], [5.58, 3.93, 8.2], [3.19, 8.0, 7.45], [8.65, 2.09, 10.25], [7.16, 8.62, 1.38], [1.5, 6.63, 5.72], [8.68, 3.37, 7.81], [9.81, 0.15, 1.24], [4.34, 3.06, 5.95], [0.16, 1.78, 7.06], [1.72, 10.12, 2.15], [0.79, 2.17, 1.13], [6.91, 3.95, 5.84]], "Pb": [[5.24, 7.21, 2.78], [4.55, 3.69, 2.46], [1.25, 8.77, 4.58], [8.4, 4.87, 3.9]], "Ti": [[9.4, 2.0, 1.53], [9.6, 4.92, 7.56], [9.69, 1.53, 8.74], [10.3, 9.12, 7.66], [2.27, 6.35, 7.43], [1.17, 4.97, 5.0], [0.5, 6.91, 9.89], [8.45, 8.19, 2.78], [0.32, 9.28, 1.17], [6.62, 0.11, 2.8], [6.79, 1.62, 0.15], [4.17, 0.03, 10.47], [8.14, 7.9, 6.13], [6.78, 10.2, 7.98], [3.4, 7.11, 0.14], [10.41, 2.16, 5.16], [8.92, 5.4, 0.62], [4.65, 2.47, 7.81], [1.62, 2.88, 7.63], [3.07, 1.81, 5.16], [1.62, 5.46, 2.23], [5.73, 5.02, 9.96], [3.02, 10.01, 7.34], [5.52, 10.33, 5.31], [7.74, 8.63, 10.18], [5.06, 7.65, 7.78], [5.32, 4.93, 5.96], [1.48, 1.26, 2.71], [7.58, 2.4, 6.55], [2.14, 2.8, 10.55]]}}, "density": {"method": "The volume that VASP's r²SCAN+rVV10 gave after the learned potential's quench.", "known_error": "It was 4% from the measured density (root mean square) in 45 oxide glasses and dense films.", "g_per_cm3": 4.65}, "thermal_conductivity": {"method": "Calculated by the harmonic theory of Allen and Feldman, in r²SCAN+rVV10 without spin, by our plane-wave PAW DFT code. That relaxed the cell's atoms again at its volume, to 0.003 eV/Å, and found its force constants by perturbation theory, at 500 eV and Γ. They were interpolated to 4×4×4 wavevectors, with the long-ranged forces of the Born charges. A mode's diffusivity sums its couplings to the others by the heat flux, and we gave that sum's delta function a Gaussian's standard deviation of 1.2 meV, which is four spacings of the lower half of the modes. The modes have Bose–Einstein statistics, and the structure is frozen at every temperature. Anharmonicity, the long free paths of sound waves, any electrons' heat and a film's interfaces are left out.", "known_error": "It usually reads low, and it failed its check on films. For about 55 bulk oxide glasses at room temperature, it gave a median 0.8 of the measured value, and 0.65 to 1.1 for eight in ten. About a quarter of those were measured as diffusivities, which we multiplied by our own heat capacities. For 19 oxide and nitride films the median was 0.8 too, but that range was 0.5 to 1.6, and it predicted the changes between one laboratory's films no better than assuming none. In–Zn and In–Ga–Zn oxides read 0.45 to 0.75, and no oxide of Hf or Zr could be checked. Other temperatures are nearly unchecked, and the cold values can be much lower still, as Si₃N₄'s was at 100 K.", "at_300_k_w_per_m_k": 1.05, "along_x_y_and_z_at_300_k_w_per_m_k": [1.04, 1.03, 1.07], "by_temperature_w_per_m_k": {"100 K": 0.459, "150 K": 0.682, "200 K": 0.846, "250 K": 0.962, "300 K": 1.05, "400 K": 1.15, "500 K": 1.21, "600 K": 1.25}}, "dielectric_response": {"method": "Perturbation theory in r²SCAN+rVV10 by our DFT code, on a shifted 2×2×2 mesh, with the ions' part from the harmonic modes at Γ. One soft mode can dominate that part in a cell.", "known_error": "These weren't themselves checked against measurements. In 356 oxide cells both constants were a median 2% above those of a method in VASP, whose static constant erred by about 25% against measured oxides. That one was 1.6 to 1.8 times too high for five of nine films with much La or Zr, and only 0.4 to 0.6 of the four highest measured constants, those of Nb₂O₅, SrTa₂O₆, LaLuO₃ and a bismuth borate.", "electronic_dielectric_constant": 5.53, "static_dielectric_constant": 33.1, "mean_born_charges_e": {"O": -2.68, "Pb": 3.53, "Ti": 5.25}}, "notes_on_the_results": {"remarks": ["One melt gave no relaxation. The relaxation stalled."]}, "run_times": ["r²SCAN+rVV10 relaxation, perturbation theory with a field and Allen–Feldman sums in our DFT code (98 atoms): 485 s on 16 vCPUs (AMD EPYC)."]}